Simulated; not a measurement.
{"formula": "NiPt", "space_group": "P2/m", "property": "electric field gradients and quadrupole couplings", "method": {"name": "r²SCAN", "program": "our DFT code", "known_error": "These runs use our DFT code's usual PAW data, as the ground state did."}, "notes": ["The gradients are for atoms at rest. Vzz is the tensor's principal value of largest size. A coupling is the size of eQVzz/h, for the isotope's tabulated quadrupole moment Q (Stone, IAEA, INDC(NDS)-0833, 2021). A site's number counts its element's sites in the structure's order.", "Spin–orbit coupling is left out, which can move the gradients at and beside Pt. In our tests it moved some heavy elements' by next to nothing, and Bi's in Bi₂Se₃ by over half.", "The gradients are those of the magnetic state, whose order, uneven filling of the orbitals or slight distortion can give a site a gradient or an asymmetry that the structure's symmetry forbids. Where it makes a site's atoms differ, the largest is given. An NQR line leaves out the hyperfine field of that order, which would split it.", "The remaining notes are on the crystal's structure and ground state.", "r²SCAN can give a metal moments that are too large, or that the real one lacks, and can choose the wrong order."], "caution": "Some of these results are doubtful; see the notes after them.", "structure": {"cell": {"a": 6.482, "b": 2.703, "c": 9.047, "beta": 91.53}, "sites": [["Ni", "1a", 0, 0, 0], ["Ni", "1c", 0, 0, 0.5], ["Ni", "2m", 0.3384, 0, 0.3275], ["Ni", "2n", 0.3324, 0.5, 0.088], ["Pt", "2m", 0.3351, 0, 0.8485], ["Pt", "2n", 0.0193, 0.5, 0.2522], ["Pt", "2n", 0.3309, 0.5, 0.5797]], "relaxed_in": "r²SCAN", "starting_structure": "a calculated one from the Alexandria database"}, "values": {"sites": {"Ni1": {"Vzz_1e21_V_per_m2": 2.57, "asymmetry": 0.71, "isotope": "61Ni", "quadrupole_coupling_size_MHz": 10.1, "highest_NQR_line_MHz": 5.45}, "Ni2": {"Vzz_1e21_V_per_m2": 1.93, "asymmetry": 0.7, "isotope": "61Ni", "quadrupole_coupling_size_MHz": 7.55, "highest_NQR_line_MHz": 4.07}, "Ni3": {"Vzz_1e21_V_per_m2": 2.24, "asymmetry": 0.35, "isotope": "61Ni", "quadrupole_coupling_size_MHz": 8.78, "highest_NQR_line_MHz": 4.48}, "Ni4": {"Vzz_1e21_V_per_m2": 1.93, "asymmetry": 0.36, "isotope": "61Ni", "quadrupole_coupling_size_MHz": 7.58, "highest_NQR_line_MHz": 3.87}, "Pt1": {"Vzz_1e21_V_per_m2": -4.36, "asymmetry": 0.46, "Vzz_axis": "along b (towards a neighbouring Pt)"}, "Pt2": {"Vzz_1e21_V_per_m2": 3.7, "asymmetry": 0.39, "Vzz_axis": "at 49° to its shortest bond (to Ni)"}, "Pt3": {"Vzz_1e21_V_per_m2": 3.77, "asymmetry": 0.72, "Vzz_axis": "at 43° to its shortest bond (to Ni)"}}}, "ground_state": {"method": "r²SCAN", "program": "our DFT code", "energy_above_hull_meV_per_atom": 29, "magnetic_order": "ferromagnetic"}, "notes_on_the_results": {"notes": ["At Pt1, a coarser mesh of k-points changes the gradient by 6%.", "At Pt2, a coarser mesh of k-points changes the gradient by 6%.", "At Pt3, a coarser mesh of k-points changes the gradient by 6%.", "By Löwdin's projections in our DFT code, Pt1's d orbitals hold 9.04 electrons, and dxy + dx²−y² − (dxz + dyz)/2 − dz² is +0.05, with z along the axis of Vzz; Pt2's d orbitals hold 9.03 electrons, and dxy + dx²−y² − (dxz + dyz)/2 − dz² is −0.04, with z along the axis of Vzz; Pt3's d orbitals hold 9.03 electrons, and dxy + dx²−y² − (dxz + dyz)/2 − dz² is −0.08, with z along the axis of Vzz. These counts move charge from anions to cations, so they compare only between sites with like neighbours, and to about 0.03 electron. A positive imbalance makes Vzz more positive, but uneven p orbitals, which aren't counted, often outweigh it.", "The gradient at Pt1, Pt2 and Pt3 is what is left of large parts that cancel.", "The gradient at Ni1, Ni2, Ni3 and Ni4 is less sure than the known error says. In our repeats of gradients over 0.3 × 10²¹ V/m² that passed our other checks, our DFT code's and VASP's sizes differed by over a quarter at 17 of 48 sites of Ni, against 4% of the sites of most other elements.", "At Ni1, Ni2, Ni3 and Ni4, a coarser mesh of k-points may change the gradient by up to a quarter, or by 0.04 × 10²¹ V/m² where it is small.", "We haven't compared a gradient at Pt1, Pt2 and Pt3 with measurement, so the known error doesn't cover it.", "The remaining notes are on the crystal's structure and ground state.", "The crystal lies 29 meV per atom above another structure of this formula, one from the Materials Project in space group P4/mmm."]}, "run_times": {"this_property": ["Our DFT code, r²SCAN single point with electric field gradients (12 atoms, 1,120 k-points, spin-polarised): 2.0 min on 16 vCPUs (Intel Xeon).", "Our DFT code, r²SCAN single point with electric field gradients on a coarser k-mesh as a check (12 atoms, 540 k-points, spin-polarised): 65 s on 16 vCPUs (Intel Xeon).", "Our DFT code, r²SCAN single point (12 atoms, 560 k-points, spin-polarised): 1.8 min on 16 vCPUs (AMD EPYC).", "Together these used 77 vCPU-minutes."]}}